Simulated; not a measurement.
{"formula": "Sc4Bi3Se", "space_group": "Cmmm", "property": "Bader charges", "method": {"name": "r²SCAN+rVV10, with Bader's analysis of the density", "program": "our DFT code", "known_error": "In our tests on over 100 crystals, our DFT code's and VASP's mean charges of an element differed by 0.01 e in the median, and by about 0.3 e at most, in perchlorates, where our DFT code's match a calculation with all the electrons."}, "notes": ["Sites are numbered by element in the order of the structure's list, and are given only where an element's atoms differ by 0.05 e or more.", "A Bader charge is not an oxidation state: in a salt it's usually smaller, and in an alloy it also counts how the atoms share the space.", "Our own script averages the atoms' charges, and gives any maximum of the density on a bond between two like atoms of a non-metal or metalloid to those atoms.", "Electrons between the atoms, as in an electride, count as an atom's unless the density has a maximum there.", "The values leave out spin–orbit coupling."], "structure": {"cell": {"a": 8.296, "b": 11.714, "c": 4.135}, "sites": [["Sc", "4g", 0.2391, 0, 0], ["Sc", "4j", 0, 0.2432, 0.5], ["Bi", "2c", 0.5, 0, 0.5], ["Bi", "4e", 0.25, 0.25, 0], ["Se", "2d", 0, 0, 0.5]], "relaxed_in": "r²SCAN+rVV10", "starting_structure": "a calculated one from the Alexandria database"}, "values": {"mean_charges_e": {"Sc": 1.56, "Bi": -1.57, "Se": -1.51}, "charges_of_unlike_sites_e": {"Bi1": -1.53, "Bi2": -1.6}, "mean_basin_volumes_Å3": {"Sc": 12.5, "Bi": 39.4, "Se": 32.7}}, "ground_state": {"method": "r²SCAN+rVV10", "program": "our DFT code", "energy_above_hull_meV_per_atom": 38, "magnetic_order": "none"}, "run_times": {"this_property": ["Our DFT code, r²SCAN+rVV10 single point with Bader charges (8 atoms, 432 k-points): 26 s on 4 vCPUs (AMD EPYC)."]}}